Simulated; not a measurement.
{"formula": "Sc2Ni15Ir2", "space_group": "R-3m", "property": "relaxed structure and formation energy", "method": {"name": "r²SCAN", "program": "dft", "known_error": "On magnetic metals in our tests, it missed measured formation enthalpies by 0.08 eV per atom and volumes by 2% on average. Its competing phases and elements may have used any of our builds. Put on one zero, their energies agreed within 0.13 meV per atom in nine of ten, but about one magnetic run in fifty ended in another state."}, "notes": ["A learned potential took the relaxation's first steps, and DFT finished it. No distortion of lower symmetry was looked for, except any that an order of spins or orbitals brings, so the crystal may be unstable against one.", "The values with spin–orbit coupling rest on a further run, with no atom moved and the spins started along c. All the others leave it out.", "The hull is built from a list of measured and predicted phases of these elements, in the same method. Most of those were relaxed by a learned potential and then loosely by DFT, which in a few left the potential's cell as it was.", "In our tests the cohesive energies of 22 transition metals missed by 0.4 eV per atom on average, and a compound carries its elements' errors in proportion.", "The states at the Fermi level are averaged over about 0.1 eV.", "A label such as Ni1 counts that element's sites, in the structure's order.", "The formation energy is relative to hcp Sc (ferromagnetic in r²SCAN, unlike the real metal; the moments lower that metal by about 40 meV per Sc atom), ferromagnetic fcc Ni and fcc Ir.", "Our list of phases has no other structure of this formula, so none was compared.", "r²SCAN can give a metal moments that are too large, or that the real one lacks, and can choose the wrong order."], "values": {"formation_energy_eV_per_atom": -0.157, "energy_above_hull_meV_per_atom": 80, "cohesive_energy_eV_per_atom": 5.0, "band_gap_eV": 0.0, "states_at_fermi_level_per_eV_per_atom": 0.98, "unenhanced_sommerfeld_coefficient_mJ_per_K2_per_mol_of_atoms": 2.3, "density_g_per_cm3": 9.71, "volume_Å3_per_atom": 12.2, "magnetic_order": "ferromagnetic", "kind_of_order_is_decided_in_this_method": true, "net_moment_μB_per_formula_unit": 9.52, "formation_energy_with_spin_orbit_eV_per_atom": -0.158, "band_gap_with_spin_orbit_eV": 0.0, "states_at_fermi_level_with_spin_orbit_per_eV_per_atom": 1.02, "dimensions_of_bonding": 3, "is_polar": false, "nearest_neighbours_Å": {"Ni–Ni": 2.33, "Ni–Ir": 2.48, "Sc–Ir": 2.84}, "neighbours": {"Sc": "1 Ir at 2.84 Å and 18 Ni at 2.86 to 3.15 Å", "Ni1": "8 Ni (4 at 2.36 and 4 at 2.39 Å), 2 Ir at 2.48 Å and 2 Sc at 3.15 Å [icosahedron]", "Ni2": "8 Ni at 2.36 to 2.48 Å, 2 Ir at 2.77 Å and 2 Sc at 2.86 Å", "Ni3": "8 Ni at 2.33 to 2.48 Å, 1 Ir at 2.56 Å and 3 Sc (1 at 2.92, 1 at 3.09 and 1 at 3.10 Å) [distorted icosahedron]", "Ir": "12 Ni (3 at 2.48, 3 at 2.56 and 6 at 2.77 Å), 1 Ir at 2.51 Å and 1 Sc at 2.84 Å"}, "shortest_distances_of_other_pairs_Å": {"Sc–Sc": 3.82}, "lowest_mixture_of_other_formulas": [{"formula": "Ni", "share_of_atoms": 0.789}, {"formula": "ScIr", "space_group": "Pm-3m", "share_of_atoms": 0.21, "formation_energy_eV_per_atom": -1.122, "structure_is_from": "the Materials Project"}], "energy_above_that_mixture_meV_per_atom": 80}, "structure": {"cell": {"a": 8.181, "c": 11.995}, "sites": [["Sc", "6c", 0, 0, 0.3409], ["Ni", "9d", 0.5, 0, 0.5], ["Ni", "18f", 0.3024, 0, 0], ["Ni", "18h", 0.1635, 0.8365, 0.4884], ["Ir", "6c", 0, 0, 0.1046]], "relaxed_in": "r²SCAN", "before_relaxation": {"source": "a calculated one from the Alexandria database", "space_group": "R-3m", "cell": {"a": 8.24, "c": 12.171}, "sites": [["Sc", "6c", 0, 0, 0.3401], ["Ni", "9d", 0.5, 0, 0.5], ["Ni", "18f", 0.3039, 0, 0], ["Ni", "18h", 0.1637, 0.8363, 0.4881], ["Ir", "6c", 0, 0, 0.1036]]}}, "run_times": {"relaxation_and_ground_state": ["The learned potential PET-OMat, first guess at the structure, which DFT may not use (19 atoms): 12 s on 4 vCPUs (AMD EPYC).", "r²SCAN single point, 2 runs (19 atoms): 26 s (175 k-points, light settings) and 37 s (50 k-points, spin-polarised) on 4 vCPUs (Intel Xeon).", "r²SCAN single point, 17 runs (spin-polarised): from 8 s (19 atoms, 196 k-points, light settings) to 81 s (38 atoms, 98 k-points, light settings) on 16 vCPUs, summing to 7.5 min.", "r²SCAN relaxation, 2 runs (spin-polarised, 6 steps): 35 s (19 atoms, 175 k-points) and 2.8 min (38 atoms, 108 k-points) on 16 vCPUs.", "r²SCAN single point with band energies (19 atoms, 500 k-points, bands at 110 k-points, spin-polarised): 97 s on 16 vCPUs (Intel Xeon).", "r²SCAN single point with density of states (19 atoms, 108 k-points, 864-point k-mesh for the density of states, spin-polarised): 34 s on 16 vCPUs (Intel Xeon).", "r²SCAN+SOC single point with density of states (19 atoms, 108 k-points, 864-point k-mesh for the density of states): 2.3 min on 16 vCPUs (Intel Xeon).", "Together these used 4.2 vCPU-hours."]}}